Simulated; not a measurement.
{"formula": "MgSnO3", "space_group": "I4/mcm", "property": "Seebeck coefficient against doping and temperature", "of": {"carriers": "holes"}, "method": {"name": "Boltzmann equation at a constant relaxation time, on HSE06's bands with spin–orbit coupling, as our own script fitted them to its levels and r²SCAN's", "program": "The DFT code and BoltzTraP2 26.3.1", "known_error": "In our only tests with gaps over 1 eV in r²SCAN, on three oxides and TiCoSb, whose gaps reach 2.2 eV, it fell short of all 14 measured coefficients, typically by a third."}, "notes": ["BoltzTraP2 interpolated the bands from 316 k-points that symmetry leaves distinct, and misses further points near the edges by about 1 meV.", "Each mass is that of one parabolic band with as many holes and the same conductivity or Seebeck coefficient.", "While one sign of carrier conducts, the coefficient depends on how the relaxation time changes with energy, and not on its length. The second set of values has scattering in proportion to the density of states, which in doped crystals missed measurements by more, nearly always falling short, and sometimes had the wrong sign.", "Doping only moves the Fermi level in the static crystal's bands, which is crude at 10²¹ per cm³. Phonon drag and polarons are left out, and whether the crystal can be so doped or so heated isn't calculated.", "The remaining notes are on the crystal's structure and ground state.", "The gap of an oxide of Zn, Cd, In or tetravalent Sn in r²SCAN is often half the real one."], "caution": "Some of these results are doubtful; see the notes after them.", "values": {"net_doping_per_cm3": [1e+18, 1e+19, 1e+20, 1e+21], "seebeck_coefficient_microvolt_per_K": {"300 K": [807, 609, 411, 215], "600 K": [857, 659, 460, 261], "900 K": [877, 678, 480, 280]}, "seebeck_coefficient_with_scattering_by_density_of_states_microvolt_per_K": {"300 K": [778, 580, 384, 202], "600 K": [850, 652, 454, 256], "900 K": [873, 674, 476, 277]}, "seebeck_coefficient_by_axis_microvolt_per_K": {"a": {"300 K": [807, 609, 411, 215], "600 K": [856, 657, 459, 259], "900 K": [874, 676, 477, 277]}, "c": {"300 K": [798, 600, 405, 238], "600 K": [949, 752, 554, 360], "900 K": [981, 784, 586, 386]}}, "conductivity_over_relaxation_time_1e18_per_ohm_m_s": {"300 K": [0.014, 0.14, 1.4, 14], "600 K": [0.012, 0.12, 1.2, 12], "900 K": [0.01, 0.1, 1.0, 10]}, "conductivity_over_relaxation_time_by_axis_1e18_per_ohm_m_s": {"a": {"300 K": [0.021, 0.21, 2.1, 20], "600 K": [0.018, 0.18, 1.8, 17], "900 K": [0.015, 0.15, 1.5, 15]}, "c": {"300 K": [0.00043, 0.0043, 0.042, 0.36], "600 K": [0.00055, 0.0055, 0.055, 0.57], "900 K": [0.00075, 0.0075, 0.075, 0.77]}}, "fermi_level_below_the_valence_band_top_eV": {"300 K": [-0.18, -0.12, -0.06, 0.0], "600 K": [-0.41, -0.3, -0.18, -0.05], "900 K": [-0.66, -0.48, -0.3, -0.12]}, "conductivity_mass_in_electron_masses": {"300 K": [2.0, 2.0, 2.0, 2.1], "600 K": [2.3, 2.3, 2.4, 2.4], "900 K": [2.8, 2.8, 2.8, 2.8]}, "seebeck_mass_in_electron_masses": {"300 K": [11, 11, 11, 11], "600 K": [8.3, 8.3, 8.3, 8.0], "900 K": [6.5, 6.5, 6.5, 6.2]}, "highest_power_factor_over_relaxation_time_1e10_W_per_m_K2_s": {"300 K": 63, "600 K": 80, "900 K": 78}, "doping_at_that_power_factor_per_cm3": {"300 K": 1e+21, "600 K": 1e+21, "900 K": 1e+21}, "seebeck_coefficient_at_that_power_factor_microvolt_per_K": {"300 K": 215, "600 K": 261, "900 K": 280}, "gap_of_these_bands_eV": 3.29}, "structure": {"cell": {"a": 5.491, "c": 7.815}, "sites": [["Mg", "4b", 0, 0.5, 0.25], ["Sn", "4c", 0, 0, 0], ["O", "4a", 0, 0, 0.25], ["O", "8h", 0.1615, 0.6615, 0]], "relaxed_in": "r²SCAN", "starting_structure": "a guess, made by putting other elements into another crystal's structure, and relaxing or resizing it with learned potentials"}, "ground_state": {"method": "r²SCAN", "program": "dft", "energy_above_hull_meV_per_atom": 369, "magnetic_order": "none"}, "notes_on_the_results": {"notes": ["The bands are r²SCAN's, corrected by a fit to HSE06's own levels at 54 k-points. Near the edges the fit misses a point that is left out of it by about 5 meV, on average.", "The bands have a gap of 3.29 eV, against a gap of 2.42 eV in r²SCAN with spin–orbit coupling.", "Within 0.3 eV of their top, the valence bands have maxima at the zone-boundary point k = (0.5, 0.5, 0) (2 valleys), at a point near k = (0.16, 0.16, 1) (4 valleys, 0.15 eV lower) and at Γ (one valley, 0.29 eV lower). Here k is in the reciprocal axes of the conventional cell. Valleys with a barrier of under 15 meV between them count as one.", "The values without an axis are for grains of all orientations side by side. It can conduct under 5% as well along c as it does at best, so the coefficient there is of little use.", "The highest power factor is sought among the dopings of 10¹⁷ to 10²¹ per cm³ that give the coefficient the carriers' own sign, and leave the Fermi level within 0.5 eV of the gap. At 300, 600 and 900 K it is still rising at one of those limits.", "The remaining notes are on the crystal's structure and ground state.", "Another structure of this formula, one from the Materials Project in space group R-3, lies 360 meV per atom below the crystal."]}, "run_times": {"this_property": ["r²SCAN+SOC single point with band energies, 6 runs (10 atoms, 75 k-points): from 7 s (bands at 48 k-points) to 12 s (bands at 91 k-points) on 16 vCPUs (AMD EPYC), summing to 58 s.", "r²SCAN+SOC single point with band energies (10 atoms, 75 k-points, bands at 6 k-points): 8 s on 4 vCPUs (AMD EPYC).", "Gaussian-process model of a hybrid's correction to the bands, 3 runs: 1 to 2 s each on 4 vCPUs (Intel Xeon), summing to 4 s.", "HSE06+SOC single point with band energies, 2 runs (10 atoms, 3×3×3 k-mesh, light settings): 33 s (bands at 20 k-points) and 53 s (bands at 28 k-points) on 16 vCPUs (AMD EPYC).", "BoltzTraP2, band interpolation and Boltzmann transport (10 atoms, 7 bands, 316 irreducible k-points): 7 s on 4 vCPUs (Intel Xeon).", "BoltzTraP2, band interpolation and search for valleys (10 atoms, 7 bands, 316 irreducible k-points): 3 s on 4 vCPUs (Intel Xeon).", "Together these used 40 vCPU-minutes."]}}